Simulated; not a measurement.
{"formula": "Na3Co(NO2)6", "space_group": "R-3", "property": "lattice thermal conductivity", "of": {"temperature_K": 600}, "method": {"name": "the phonons' Boltzmann equation with three-phonon, four-phonon and isotope scattering, and wave-like tunnelling between branches, on forces from r²SCAN+U", "program": "The DFT code, phono3py 4.13 and FourPhonon 1.3, with our own scripts for the force constants", "known_error": "In our tests near 300 K, some in PBEsol, crystals that were too anharmonic for this method or had imaginary modes came out at 0.3 to 4 times the measured value."}, "notes": ["An element's sites are numbered in the order in which the structure lists them.", "Wavevectors q are in the reciprocal axes of the conventional cell.", "The remaining notes are on the crystal's structure and ground state.", "In a compound of low-spin Fe, Co or Ni without moments, the gap in r²SCAN+U can be too wide as well as too narrow."], "caution": "Some of these results are doubtful; see the notes after them.", "values": {"conductivity_W_per_m_K": null}, "structure": {"cell": {"a": 7.812, "c": 14.705}, "sites": [["Na", "3a", 0, 0, 0], ["Na", "6c", 0, 0, 0.2345], ["Co", "3b", 0, 0, 0.5], ["N", "18f", 0.0888, 0.539, 0.2399], ["O", "18f", 0.0717, 0.5348, 0.8002], ["O", "18f", 0.0893, 0.5285, 0.3231]], "relaxed_in": "r²SCAN+U (U = 2.3 eV on Co)", "starting_structure": "a measured one from the Crystallography Open Database"}, "ground_state": {"method": "r²SCAN+U", "program": "dft", "energy_above_hull_meV_per_atom": 123, "magnetic_order": "none"}, "notes_on_the_results": {"notes": ["The conductivity isn't settled, since the calculation gives its phonons a mean width of 42.2% of their frequencies, counting none as over 100%, which is too wide for the method, whose limit is 8%. That width may be the method's error, since the crystal has stiff bonds, with phonons up to 1539 cm⁻¹, and where such bonds swing, as in a molecular ion, this method can overstate four-phonon scattering. Without four-phonon scattering, whose calculated rates are unsure once they are so high, the mean width would be 7.8%. The fitted force constants give no imaginary phonon.", "The solution itself came to 0.91 W/(m K), as a mean over directions. That and the figures below may be far off, and count as no values. In our tests, crystals that were too anharmonic mostly came out at 0.4 to 0.9 times their measured conductivities, but CuI at 4 times. The force constants were fitted to the forces in 64 randomly displaced supercells, with Born charges found by perturbation theory with r²SCAN+U.", "By direction, the solution came to 0.65 W/(m K) in the plane of a and b, and 1.44 along c.", "The heat capacity is 2.95 MJ/(m³ K). In displacements as large as classical thermal motion's, the cubic forces are 21% of the harmonic ones. The strongest bonds set that figure, which says little of a loosely held atom. Over all the modes, most of which carry little heat, the phonons' widths are on average 42.2% of their frequencies, and would be 7.8% without four-phonon scattering. Four-phonon collisions make 66% of the scattering of those that carry the heat.", "Half of the heat is carried by phonons below 51 cm⁻¹, and nine tenths below 224, in a spectrum that reaches 1539 and whose widest gap runs from 877 to 1349. Half is carried by free paths of over 0.69 nm, in modes that hold 1.1% of the heat capacity. Half is carried by phonons that are faster than 2.4 km/s, and half by those that live longer than 0.30 ps. These medians follow whichever modes still carry the heat, so more scattering can raise them. Those figures are of the mean over directions. In the worst one, half of the heat is carried by modes that hold 0.45% of the heat capacity, and the carriers' velocities have a median component that way of 1.7 km/s, and their lifetimes a median of 0.32 ps. In the best, those are 0.98%, 1.7 km/s and 0.23 ps.", "By frequency, in steps of 50 cm⁻¹ from zero, the shares of the heat are 47, 27, 7, 5, 7 and 4%, with 3% above 300. By branch, counted from the lowest at each wavevector, the first 6 carry 31, 30, 2, 3, 2 and 1%, and the other 60 together 30%.", "These are the 8 modes with the largest shares of the heat on this mesh of 225 wavevectors, each with its number of equivalent wavevectors, its frequency, speed and lifetime, and their joint share: branch 1 at q = (1/5, 0, 0), ×6, 23 cm⁻¹, 2.7 km/s, 1.6 ps, 10.6%; branch 2 at q = (0, 1/5, 1/3), ×6, 37 cm⁻¹, 2.7 km/s, 1.1 ps, 5.8%; branch 2 at q = (1/5, 1/5, 0), ×6, 51 cm⁻¹, 2.7 km/s, 0.99 ps, 4.7%; branch 2 at q = (1/5, 0, 0), ×6, 26 cm⁻¹, 2.9 km/s, 0.47 ps, 3.5%; branch 1 at q = (2/5, 0, 0), ×6, 43 cm⁻¹, 2.4 km/s, 0.75 ps, 2.6%; branch 2 at q = (2/5, 0, 0), ×6, 50 cm⁻¹, 2.8 km/s, 0.53 ps, 2.4%; branch 4 at q = (0, 0, 1/3), ×2, 35 cm⁻¹, 4.1 km/s, 0.47 ps, 1.9%; branch 2 at q = (2/5, 1/5, 1/3), ×6, 58 cm⁻¹, 2.8 km/s, 0.38 ps, 1.6%. The modes nearest Γ also stand for the longer waves that the mesh misses, so their shares, and those of the lowest frequencies, depend on the mesh. The four-phonon rates are sampled at random, so the lifetime and share of a mode that is scattered mostly that way can be far off.", "It would be 52% higher without four-phonon scattering, the same with one isotope of each element, and the same by relaxation times. Tunnelling between modes gives 90% of it, or 0.82 W/(m K), which is left out of the shares of the heat above. In grains of 100 nm, whose walls scatter every phonon, it is 0.91 W/(m K), or 100% as much. That includes 0.82 W/(m K) of tunnelling, which was calculated again with the walls' scattering added to the modes' widths. Of the heat in those grains, tunnelling aside, half is carried below 51 cm⁻¹ and nine tenths below 224, and the lowest three branches carry 63%. With tunnelling, the conductivity within such a grain is 0.65 W/(m K) along a, 0.65 along b and 1.44 along c. Tunnelling isn't calculated again for the mean values without four-phonon scattering and with one isotope of each element, but is held at 0.82 W/(m K).", "By the fitted force constants, the lowest optical mode at Γ is 28 cm⁻¹, moving the atoms mostly perpendicular to c, with 91% of its kinetic energy on O (90% on O2); and the lowest mode of the waves that double the cell, at q = (1/2, 0, 1/2), is 34 cm⁻¹, moving the atoms mostly perpendicular to c, with 52% of its kinetic energy on O (38% on O2 and 14% on O1), 19% on N, 18% on Na (18% on Na2) and 12% on Co. Under 40 cm⁻¹ the fit can be off by tens of cm⁻¹, and can hide a weak instability. A mode can be low because its atoms are heavy, so these shares needn't show which atom is held most loosely.", "At 600 K its phonons are strongly damped. Heat then also shifts their frequencies, which is left out, and can change the value by a third or more. The widths and the four-phonon share may be too high, and the conductivity too low, since the crystal has stiff bonds, with phonons up to 1539 cm⁻¹, and where such bonds swing, as in a molecular ion, this method can overstate four-phonon scattering.", "In its harmonic spectrum, by frozen waves, a mode at Γ or on the zone's boundary is too soft, beside the calculation's noise, to be sure of its frequency or that it's real."]}, "run_times": {"this_property": ["Drawing of randomly displaced supercells: 2 s on 4 vCPUs (Intel Xeon).", "r²SCAN+U single point, 58 runs: from 8 s (110 atoms, 2 k-points) to 50 s (110 atoms, 4 k-points) on 16 vCPUs, summing to 13 min.", "r²SCAN+U single point, 10 runs: from 19 s (88 atoms, 2 k-points) to 23 s (66 atoms, 4 k-points) on 4 vCPUs (AMD EPYC), summing to 3.3 min.", "r²SCAN+U DFPT permittivity and Born charges with their ground state (22 atoms, 4×4×4 k-mesh, further k-points of its own for the field's response): 23 s on 16 vCPUs (AMD EPYC).", "phono3py and FourPhonon, phonon Boltzmann transport with three-phonon scattering and randomly sampled four-phonon processes, after a fit of force constants to given forces (22 atoms, 225 three-phonon q-points): 3.3 min on 16 vCPUs (Intel Xeon).", "Together these used 4.6 vCPU-hours."]}}